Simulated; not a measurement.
{"formula": "ScPd2Al", "space_group": "Fm-3m", "property": "vacancy", "of": {"defect": "Sc vacancy", "charge": 0}, "method": {"name": "r²SCAN supercell, relaxed in a fixed cell", "program": "dft", "known_error": "In 25 pure metals the vacancy's energy was 0.3 eV from the measured one on average and up to 1.1 eV off; no alloy or metallic compound was checked, and of magnetic compounds only two oxides, whose O vacancies were 0.3 and 0.9 eV too high."}, "notes": ["It is in a supercell of 64 atoms that repeats every 11.0 Å.", "In the compound the chemical potential of Sc is at most its element's, and wherever it is lower, the vacancy costs less by as much."], "caution": "The crystal's structure or ground state is in some doubt; see the notes after the results.", "values": {"formation_energy_with_its_atom_put_in_its_element_eV": 1.85, "the_same_with_no_atom_moved_eV": 3.26, "element_as": "hcp Sc (space group P6_3/mmc, ferromagnetic in r²SCAN, unlike the real metal; the moments lower that metal by about 40 meV per Sc atom)", "change_of_net_moment_muB": 0.0}, "structure": {"cell": {"a": 6.342}, "sites": [["Sc", "4a", 0, 0, 0], ["Pd", "8c", 0.25, 0.25, 0.25], ["Al", "4b", 0.5, 0.5, 0.5]], "relaxed_in": "r²SCAN", "starting_structure": "a calculated one from the Materials Project"}, "ground_state": {"method": "r²SCAN", "program": "dft", "energy_above_hull_meV_per_atom": 0, "magnetic_order": "none"}, "notes_on_the_results": {"notes": ["Relaxing moves the nearest atoms: 8 Pd by between 0.86 Å inwards and 0.06 Å outwards; 6 Al by 0.06 Å outwards. The distances that shorten by 0.4 Å or more, to under 3.6 Å, are 6 Pd–Pd from 4.48 to 3.07 Å.", "One Al lies 7.1 Å away, about as far as the supercell reaches, yet its bond to one Sc, which is 4.5 Å from the defect, goes from 3.17 to 3.31 Å. So the distortion may be that of the defect and its copies together, and a lone one's may differ. A learned potential (PET-OMat) gave DFT its first guess. It also pushed the atoms around this vacancy to look for other minima, and the lowest that it reached in that way led DFT to the form that counts. Such a search can miss a still lower one. Also relaxed: the same site from the undistorted crystal, 1.02 eV higher (its largest move is Pd's 0.22 Å). That comparison is only on the relaxation's coarser k-points.", "The remaining notes are on the crystal's structure and ground state.", "Learned potentials relaxed some other structures of this formula and put them higher, and DFT didn't calculate them, so one may still be lower."]}, "run_times": {"this_property": ["The learned potential PET-OMat, relaxations of a supercell with a vacancy (63 atoms, 1 defect position): 37 s on 16 vCPUs (AMD EPYC).", "r²SCAN relaxation in a fixed cell, 3 runs (3×3×3 k-mesh): from 19 s (63 atoms, 6 steps) to 28 s (64 atoms, 4 steps) on 16 vCPUs (AMD EPYC), summing to 68 s.", "r²SCAN single point, 6 runs (63 atoms): from 14 s (3×3×3 k-mesh) to 76 s (6×6×6 k-mesh) on 16 vCPUs (AMD EPYC), summing to 3.5 min.", "r²SCAN single point, 2 runs (4 atoms): 3 s (432 k-points) and 7 s (3,456 k-points) on 4 vCPUs (Intel Xeon).", "Together these used 84 vCPU-minutes.", "Its runs, timed or not, include those on the perfect crystal, but not any shared ones behind its element's energy."]}}